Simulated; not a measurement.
{"formula": "BaSrNi4Si2", "space_group": "P-6m2", "property": "optical response and colour of a metal", "method": {"name": "r²SCAN", "program": "dft", "known_error": "In our tests on 21 metals, its reflectance near 633 nm missed the measured one by 4 percentage points in the median, but by 19 to 28 in copper, TiN and AuAl₂, and in an earlier test by 38 in VN."}, "notes": ["The spectrum is that of independent particles, without local fields or spin–orbit coupling. The free electrons' damping isn't calculated, but taken as 0.1 eV. The transitions between bands are smeared by 0.1 eV, and their lifetimes, which would smooth peaks and dips, are left out.", "A reflectance is a flat surface's at normal incidence, and the colour is that of its mirror reflection in daylight. They and ε are means over polarisations. The film is free-standing and has that mean ε, and the sunlight is AM1.5G. The sphere is far smaller than the wavelength, and a value for a range is a mean over photon energy. The dip is the lowest clear local minimum from 390 to 750 nm, and its place is only rough.", "The lowest plasmon is taken as the first energy at which ε₁ rises through zero with an ε₂ under 2, or under 5 if that zero is sharp. The strongest peak of energy loss can lie far higher. Over 8 eV ε₁ often grazes zero, so the plasmon can be many eV wide, and another zero could have counted. Its energy hasn't been tested against measurement."], "structure": {"cell": {"a": 4.022, "c": 10.852}, "sites": [["Ba", "1a", 0, 0, 0], ["Sr", "1d", "1/3", "2/3", 0.5], ["Ni", "2g", 0, 0, 0.2888], ["Ni", "2h", "1/3", "2/3", 0.2263], ["Si", "2i", "2/3", "1/3", 0.2589]], "relaxed_in": "r²SCAN", "starting_structure": "a calculated one from the Open Quantum Materials Database"}, "values": {"unscreened_plasma_energy_of_free_electrons_eV": 5.13, "least_unscreened_plasma_energy_over_polarisations_eV": 0.74, "polarisation_of_plasmon_and_onset": "across c", "lowest_plasmon_eV": 11.55, "interband_onset_eV": null, "reflectance_percent": {"450 nm": 47, "550 nm": 46, "633 nm": 49, "650 nm": 51}, "permittivity_at_633_nm": {"ε1": -1.5, "ε2": 11}, "dip_in_reflectance": {"wavelength_nm": 580, "reflectance_percent": 43}, "interband_ε2": {"0.5 eV": 6.7, "0.75 eV": 8.0, "1 eV": 8.9, "1.25 eV": 13, "1.5 eV": 12, "2 eV": 10, "3 eV": 7.5, "5 eV": 4.5}, "plasmonic_quality_−ε1/ε2_at_633_nm": 0.14, "colour_CIELAB": {"L*": 74, "a*": -1, "b*": -1, "C*": 1}, "sunlight_absorbed_by_an_opaque_piece_percent": 43, "daylight_through_a_10_nm_film_percent": 37, "width_of_hyperbolic_range_eV": 0.93, "absorption_of_a_small_sphere_in_water_um2_per_um3": {"400 to 700 nm": 26, "700 to 1350 nm": 6.6}, "mean_interband_ε2_from_800_to_2500_nm": 9.9}, "ground_state": {"method": "r²SCAN", "program": "dft", "energy_above_hull_meV_per_atom": 23, "magnetic_order": "none"}, "notes_on_the_results": {"notes": ["The free electrons' plasma energy is 5.13 eV (6.3 across c and 0.7 along c). The plasmon is given for light polarised across c, where the crystal conducts best. That polarisation's ε₁ first rises through zero at 3.90 eV, but with an ε₂ of 3.7 that is too damped to count as a plasmon. With such a loss a zero counts only if its width is under a fifth of its energy, and this one's width is 0.92 eV. The lowest zero that is sharp, or has little loss, is the plasmon at 11.55 eV.", "Up to 8 eV, the mean ε₂ of the transitions between bands has local peaks of 13 at 1.3 eV and 5.9 at 4.5 eV. For light polarised across c, the ε₂ of the transitions between bands is already over 1 at 0.3 eV, the lowest energy that is looked at, so no onset is given. A clear window, in which it stays under 1 just above the plasmon, is looked for only where the plasmon lies under 5 eV.", "At 633 nm, by axis, ε is −3.2 + 8.5i across c and 1.9 + 15i along c.", "Between 0.5 and 5 eV, a small sphere of it in water absorbs with its most prominent peak at 3.76 eV, where its cross-section for each volume is 64 μm² per μm³ and ε is −1.1 + 4.0i for the polarisation that absorbs most. The sphere's plasmon needs ε₁ near −3.5 and a small ε₂.", "From 0.45 eV to 1.38 eV the crystal is hyperbolic: ε₁ is negative for one polarisation and positive for another, and in both larger in size than ε₂. The loss matters least at 0.52 eV, where ε is −130 + 36i across c and 10 + 2.7i along c. Its lower end is set by the positive ε₁, and just beyond it ε is 3.5 + 3.7i along c. Its upper end is set by the positive ε₁, and just beyond it ε is 16 + 16i along c."]}, "run_times": {"this_property": ["r²SCAN single point with independent-particle optics (8 atoms, 484 k-points, 127 bands, k·p interpolation between the k-points): 1.8 min on 4 vCPUs (AMD EPYC)."]}}